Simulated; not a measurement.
{"series": "WOCl4* → WOCl3* + Cl*, on the clean faces of conductors", "what_changes": "the face", "about": "These values are gathered from the members' own records, and the series may have further members that aren't given here. A pair of members is compared in the methods that have both. The methods disagree on it if two put it in opposite orders, each by more than any stated margin, and it's otherwise too close to tell if one is within that margin. Signs are counted likewise. A percentage is null where the mean size is within the margin. Agreement between methods doesn't show that they're right.", "quantities": [{"quantity": "the reaction's energy, in eV", "methods_and_checks": ["Plane-wave PAW DFT. rev-vdW-DF2 made the structures and vibrations, from starts that learned potentials proposed, and r²SCAN+rVV10, optB88-vdW and RPBE are single points on those structures. optB88-vdW is close kin to rev-vdW-DF2, so their agreement shows little, and RPBE has no dispersion, so it binds large fragments too weakly. A star marks what is adsorbed. Each fragment is alone in its cell on a clean face, where a film that grows is crowded and rough. Energies are electronic, with no zero-point energy unless they say so. Against 9 binding energies of H, O and small molecules on Ru, Rh and Ir, derived from measurements, the mean absolute error was 0.33 eV (29% of the mean size) in rev-vdW-DF2, 0.49 (43%) in r²SCAN+rVV10, 0.33 (29%) in optB88-vdW and 0.29 (25%) in RPBE. In rev-vdW-DF2, all of them were too strong. RPBE's error is mostly that of NH₃ and two alkanes, which it binds too weakly or not at all. In rev-vdW-DF2, 7 differences between them of over 0.2 eV (0.61 on average) were 25% off, and 100% had the right sign. So rev-vdW-DF2 missed our pass mark (0.2 eV and 25%, with differences under 50% off and 85% right in sign). Trends between faces are barely tested. No measured case had a halogen, a precursor or a large ligand, or was on Mo or a compound. In all 26 whole reactions that were checked against tabulated enthalpies (of metal halides, carbonyls and RuO₄), all four methods put the way from the gaseous precursor to the film too far uphill, by a mean 1.6 to 1.9 eV a molecule (47% to 57% of the mean size). Their spread doesn't show this error, and how it's shared among the steps is unknown."], "members": [{"member": "W(110)", "rev-vdW-DF2": -1.22, "r²SCAN+rVV10": -1.28, "optB88-vdW": -1.22, "RPBE": -1.4}, {"member": "tetragonal WSi₂(112)", "note": "WOCl3* moves an atom of the slab by 1.48 Å, so it doesn't simply lie on the face as that was cut.", "rev-vdW-DF2": -1.2, "r²SCAN+rVV10": -1.39, "optB88-vdW": -1.09, "RPBE": -1.05}], "agreement": {"margin": 0.05, "all methods but RPBE": {"on_each_member's_sign": {"agree": 2, "disagree": 0}, "on_each_pair's_order": {"agree": 0, "disagree": 1}}, "all methods": {"on_each_member's_sign": {"agree": 2, "disagree": 0}, "on_each_pair's_order": {"agree": 0, "disagree": 1}}, "r²SCAN+rVV10 against rev-vdW-DF2": {"on_each_member's_sign": {"agree": 2, "disagree": 0}, "on_each_pair's_order": {"agree": 0, "disagree": 0, "too_close_to_tell": 1}, "mean_difference": -0.125, "mean_absolute_difference_as_percent_of_the_mean_size": 10.3, "mean_absolute_difference_in_changes_between_members_as_percent_of_their_mean_size": null}, "optB88-vdW against rev-vdW-DF2": {"on_each_member's_sign": {"agree": 2, "disagree": 0}, "on_each_pair's_order": {"agree": 0, "disagree": 0, "too_close_to_tell": 1}, "mean_difference": 0.055, "mean_absolute_difference_as_percent_of_the_mean_size": 4.5, "mean_absolute_difference_in_changes_between_members_as_percent_of_their_mean_size": null}, "RPBE against rev-vdW-DF2": {"on_each_member's_sign": {"agree": 2, "disagree": 0}, "on_each_pair's_order": {"agree": 0, "disagree": 0, "too_close_to_tell": 1}, "mean_difference": -0.015, "mean_absolute_difference_as_percent_of_the_mean_size": 13.6, "mean_absolute_difference_in_changes_between_members_as_percent_of_their_mean_size": null}}}, {"quantity": "the barrier, as the rise from the reactants to the highest of them, the top and the products, in eV", "methods_and_checks": ["Plane-wave PAW DFT. rev-vdW-DF2 made the structures and vibrations, from starts that learned potentials proposed, and r²SCAN+rVV10, optB88-vdW and RPBE are single points on those structures. optB88-vdW is close kin to rev-vdW-DF2, so their agreement shows little, and RPBE has no dispersion, so it binds large fragments too weakly. A star marks what is adsorbed. Each fragment is alone in its cell on a clean face, where a film that grows is crowded and rough. Energies are electronic, with no zero-point energy unless they say so. Against 15 barriers of small molecules on Ru, Rh, Ir and NiAl, derived from measurements (three are those of functionals that match molecular beams, one of them RPBE), the mean absolute error was 0.41 eV (46% of the mean size) in rev-vdW-DF2, 0.50 (55%) in r²SCAN+rVV10, 0.35 (39%) in optB88-vdW and 0.16 (18%) in RPBE. On average rev-vdW-DF2 put the 7 from the gas 0.56 eV (77%) too low, the 5 splittings on the surface 0.29 eV (31%) too low and the 3 recombinations 0.28 eV (22%) too high. In rev-vdW-DF2, 29 differences between them of over 0.2 eV (0.87 on average) were 58% off, and 86% had the right sign. So rev-vdW-DF2 missed our pass mark (0.2 eV and 25%, with differences under 50% off and 85% right in sign). RPBE met it. Trends between faces are barely tested. No measured case had a halogen, a precursor or a large ligand, or was on Mo or a silicide. In all 26 whole reactions that were checked against tabulated enthalpies (of metal halides, carbonyls and RuO₄), all four methods put the way from the gaseous precursor to the film too far uphill, by a mean 1.6 to 1.9 eV a molecule (47% to 57% of the mean size). Their spread doesn't show this error, and how it's shared among the steps is unknown."], "members": [{"member": "W(110)", "note": "On the lowest proposed path DFT found no saddle, and its start relaxed straight to the products. On PET-MAD the molecule broke as it landed in 83 of 112 tries, so it probably also has a faster way to split than this one.", "rev-vdW-DF2": 0.0, "r²SCAN+rVV10": 0.0, "optB88-vdW": 0.0, "RPBE": 0.0}, {"member": "tetragonal WSi₂(112)", "note": "The saddle's mode hardly changes the reacting W–Cl distance, so it's mainly another motion, such as a turn, a slide or an approach to the slab. WOCl3* moves an atom of the slab by 1.48 Å, so it doesn't simply lie on the face as that was cut. ", "rev-vdW-DF2": 0.36, "r²SCAN+rVV10": 0.26, "optB88-vdW": 0.34, "RPBE": 0.36}], "agreement": {"margin": 0.05, "all methods but RPBE": {"on_each_member's_sign": {"agree": 1, "disagree": 0, "too_close_to_tell": 1}, "on_each_pair's_order": {"agree": 1, "disagree": 0}}, "all methods": {"on_each_member's_sign": {"agree": 1, "disagree": 0, "too_close_to_tell": 1}, "on_each_pair's_order": {"agree": 1, "disagree": 0}}, "r²SCAN+rVV10 against rev-vdW-DF2": {"on_each_member's_sign": {"agree": 1, "disagree": 0, "too_close_to_tell": 1}, "on_each_pair's_order": {"agree": 1, "disagree": 0}, "mean_difference": -0.05, "mean_absolute_difference_as_percent_of_the_mean_size": 27.8, "mean_absolute_difference_in_changes_between_members_as_percent_of_their_mean_size": 27.8}, "optB88-vdW against rev-vdW-DF2": {"on_each_member's_sign": {"agree": 1, "disagree": 0, "too_close_to_tell": 1}, "on_each_pair's_order": {"agree": 1, "disagree": 0}, "mean_difference": -0.01, "mean_absolute_difference_as_percent_of_the_mean_size": 5.6, "mean_absolute_difference_in_changes_between_members_as_percent_of_their_mean_size": 5.6}, "RPBE against rev-vdW-DF2": {"on_each_member's_sign": {"agree": 1, "disagree": 0, "too_close_to_tell": 1}, "on_each_pair's_order": {"agree": 1, "disagree": 0}, "mean_difference": 0.0, "mean_absolute_difference_as_percent_of_the_mean_size": 0.0, "mean_absolute_difference_in_changes_between_members_as_percent_of_their_mean_size": 0.0}}}]}